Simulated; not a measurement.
{"formula": "KInGe2Cl8", "space_group": "P-1", "property": "electric field gradients and quadrupole couplings", "method": {"name": "r²SCAN+rVV10", "program": "dft", "known_error": "In our tests on 74 crystals, 83 quadrupole couplings of various elements lay typically 10% from the measured ones, and within 25% four times in five, though small ones can be far off."}, "notes": ["The gradients are for atoms at rest. Vzz is the tensor's principal value of largest size. A coupling is the size of eQVzz/h, for the isotope's tabulated quadrupole moment Q (Stone, IAEA, INDC(NDS)-0833, 2021). A site's number counts its element's sites in the structure's order.", "Spin–orbit coupling is left out, which can move the gradients at and beside In. In our tests it moved some heavy elements' by next to nothing, and Bi's in Bi₂Se₃ by over half.", "The remaining notes are on the crystal's structure and ground state.", "The gap of a halide in r²SCAN+rVV10 is typically 25 to 35% too narrow, by our tests."], "caution": "Some of these results are doubtful; see the notes after them.", "structure": {"cell": {"a": 5.875, "b": 7.121, "c": 8.049, "alpha": 90.72, "beta": 102.9, "gamma": 96.45}, "sites": [["K", "1a", 0, 0, 0], ["In", "1b", 0, 0, 0.5], ["Ge", "2i", 0.4723, 0.6219, 0.2591], ["Cl", "2i", 0.212, 0.218, 0.3429], ["Cl", "2i", 0.1442, 0.7088, 0.3748], ["Cl", "2i", 0.2638, 0.6284, -0.0139], ["Cl", "2i", 0.3599, 0.0487, 0.7582]], "relaxed_in": "r²SCAN+rVV10", "starting_structure": "a calculated one from the Alexandria database"}, "values": {"sites": {"K": {"Vzz_1e21_V_per_m2": -1.9, "asymmetry": 0.33, "isotope": "39K", "quadrupole_coupling_size_MHz": 2.77, "highest_NQR_line_MHz": 1.41}, "In": {"Vzz_1e21_V_per_m2": -13.3, "asymmetry": 0.17, "isotope": "115In", "quadrupole_coupling_size_MHz": 249, "highest_NQR_line_MHz": 41.4}, "Ge": {"Vzz_1e21_V_per_m2": -14.2, "asymmetry": 0.2, "isotope": "73Ge", "quadrupole_coupling_size_MHz": 67.5, "highest_NQR_line_MHz": 11.2}, "Cl1": {"Vzz_1e21_V_per_m2": 16.7, "asymmetry": 0.27, "Vzz_axis": "towards a neighbouring In", "isotope": "35Cl", "quadrupole_coupling_size_MHz": 32.9, "highest_NQR_line_MHz": 16.7}, "Cl2": {"Vzz_1e21_V_per_m2": 16.2, "asymmetry": 0.3, "Vzz_axis": "at 16° to its shortest bond (to Ge)", "isotope": "35Cl", "quadrupole_coupling_size_MHz": 31.9, "highest_NQR_line_MHz": 16.2}, "Cl3": {"Vzz_1e21_V_per_m2": 15.3, "asymmetry": 0.16, "Vzz_axis": "towards a neighbouring Ge", "isotope": "35Cl", "quadrupole_coupling_size_MHz": 30.2, "highest_NQR_line_MHz": 15.2}, "Cl4": {"Vzz_1e21_V_per_m2": -10.3, "asymmetry": 0.85, "Vzz_axis": "at 88° to its shortest bond (to Ge)", "isotope": "35Cl", "quadrupole_coupling_size_MHz": 20.3, "highest_NQR_line_MHz": 11.3}}}, "ground_state": {"method": "r²SCAN+rVV10", "program": "dft", "energy_above_hull_meV_per_atom": 47, "magnetic_order": "none"}, "notes_on_the_results": {"notes": ["By Löwdin's projections, Cl1's p orbital along the axis of Vzz holds 1.64 electrons, and the two across it 1.93 each on average; Cl2's p orbital along the axis of Vzz holds 1.59 electrons, and the two across it 1.91 each on average; Cl3's p orbital along the axis of Vzz holds 1.59 electrons, and the two across it 1.91 each on average. These counts move charge from anions to cations, so they compare only between sites with like neighbours, and to about 0.03 electron. In our tests such counts followed large changes of a gradient, but not always those of about 10%.", "Where the asymmetry is near 1, Vzz's sign and axis say little.", "The remaining notes are on the crystal's structure and ground state.", "The crystal's relaxation moved far from the starting structure."]}, "run_times": {"this_property": ["r²SCAN+rVV10 single point with electric field gradients (12 atoms, 144 k-points): 13 s on 16 vCPUs (Intel Xeon).", "r²SCAN+rVV10 single point (12 atoms, 144 k-points): 17 s on 16 vCPUs (Intel Xeon).", "Together these used 8.0 vCPU-minutes."]}}